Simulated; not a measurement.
{"formula": "Mg3Ir4Si", "space_group": "I4/mmm", "property": "optical response and colour of a metal", "method": {"name": "r²SCAN", "program": "dft", "known_error": "In our tests on 21 metals, its reflectance near 633 nm missed the measured one by 4 percentage points in the median, but by 19 to 28 in copper, TiN and AuAl₂, and in an earlier test by 38 in VN."}, "notes": ["The spectrum is that of independent particles, without local fields or spin–orbit coupling. The free electrons' damping isn't calculated, but taken as 0.1 eV. The transitions between bands are smeared by 0.1 eV, and their lifetimes, which would smooth peaks and dips, are left out.", "A reflectance is a flat surface's at normal incidence, and the colour is that of its mirror reflection in daylight. They and ε are means over polarisations. The film is free-standing and has that mean ε, and the sunlight is AM1.5G. The sphere is far smaller than the wavelength, and a value for a range is a mean over photon energy. The dip is the lowest clear local minimum from 390 to 750 nm, and its place is only rough.", "The lowest plasmon is taken as the first energy at which ε₁ rises through zero with an ε₂ under 2, or under 5 if that zero is sharp. The strongest peak of energy loss can lie far higher. Over 8 eV ε₁ often grazes zero, so the plasmon can be many eV wide, and another zero could have counted. Its energy hasn't been tested against measurement."], "structure": {"cell": {"a": 4.268, "c": 12.292}, "sites": [["Mg", "2a", 0, 0, 0], ["Mg", "4e", 0, 0, 0.2479], ["Ir", "8g", 0, 0.5, 0.1177], ["Si", "2b", 0, 0, 0.5]], "relaxed_in": "r²SCAN", "starting_structure": "a guess, made by putting other elements into another crystal's structure, and relaxing or resizing it with learned potentials"}, "values": {"unscreened_plasma_energy_of_free_electrons_eV": 6.93, "least_unscreened_plasma_energy_over_polarisations_eV": 6.8, "polarisation_of_plasmon_and_onset": "none, as they are those of the mean ε", "lowest_plasmon_eV": 19.81, "interband_onset_eV": null, "reflectance_percent": {"450 nm": 47, "550 nm": 50, "633 nm": 44, "650 nm": 43}, "permittivity_at_633_nm": {"ε1": 2.7, "ε2": 13}, "dip_in_reflectance": {"wavelength_nm": 680, "reflectance_percent": 42}, "interband_ε2": {"0.5 eV": 29, "0.75 eV": 9.2, "1 eV": 4.6, "1.25 eV": 5.2, "1.5 eV": 6.9, "2 eV": 13, "3 eV": 12, "5 eV": 6.3}, "colour_CIELAB": {"L*": 75, "a*": -3, "b*": 1, "C*": 4}, "sunlight_absorbed_by_an_opaque_piece_percent": 38, "daylight_through_a_10_nm_film_percent": 30, "width_of_hyperbolic_range_eV": 0.0, "absorption_of_a_small_sphere_in_water_um2_per_um3": {"400 to 700 nm": 18, "700 to 1350 nm": 9.3}, "mean_interband_ε2_from_800_to_2500_nm": 8.5}, "ground_state": {"method": "r²SCAN", "program": "dft", "energy_above_hull_meV_per_atom": 23, "magnetic_order": "none"}, "notes_on_the_results": {"notes": ["The free electrons' plasma energy is 6.93 eV (7.0 across c and 6.8 along c). The mean ε₁ first rises through zero at 1.73 eV, but with an ε₂ of 10 that is too damped to count as a plasmon. The lowest zero that is sharp, or has little loss, is the plasmon at 19.81 eV.", "Up to 8 eV, the mean ε₂ of the transitions between bands has local peaks of 15 at 2.2 eV and 7.8 at 5.8 eV. It is already over 1 at 0.3 eV, the lowest energy that is looked at, so no onset is given. A clear window, in which it stays under 1 just above the plasmon, is looked for only where the plasmon lies under 5 eV.", "At 633 nm, depending on the polarisation, it reflects 41% across c and 49% along c, a contrast of 8 points.", "Between 0.5 and 5 eV, a small sphere of it in water absorbs with its most prominent peak at 1.56 eV, where its cross-section for each volume is 19 μm² per μm³ and ε is −3.1 + 8.8i for the polarisation that absorbs most. By 5 eV that cross-section has risen further, to 56. The sphere's plasmon needs ε₁ near −3.5 and a small ε₂.", "From 3.90 eV to 4.65 eV, ε₁ is negative for one polarisation and positive for another, and that is the widest of several such stretches. But to count as hyperbolic it has to be larger in size than ε₂ in both, and no such range is 0.05 eV wide. Within that stretch it comes nearest at 4.13 eV, where ε is −0.37 + 8.6i across c and 0.33 + 7.8i along c."]}, "run_times": {"this_property": ["r²SCAN single point with independent-particle optics (8 atoms, 512 k-points, 108 bands, k·p interpolation between the k-points): 99 s on 4 vCPUs (AMD EPYC)."]}}